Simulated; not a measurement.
{"formula": "YScAs2", "space_group": "R-3m", "property": "relaxed structure and formation energy", "method": {"name": "r²SCAN", "program": "dft", "known_error": "On compounds other than oxides and halides in our tests, it missed measured formation enthalpies by 0.06 eV per atom and volumes by 1.6% on average. Its competing phases and elements may have used one too. Put on one zero, their energies agreed within 0.13 meV per atom in nine of ten, but about one magnetic run in fifty ended in another state."}, "notes": ["A learned potential took the relaxation's first steps, and DFT finished it. No distortion of lower symmetry was looked for, except any that an order of spins or orbitals brings, so the crystal may be unstable against one.", "The hull is built from a list of measured and predicted phases of these elements, in the same method. Most of those were relaxed by a learned potential and then loosely by DFT, which in a few left the potential's cell as it was.", "In our tests the cohesive energies of 22 transition metals missed by 0.4 eV per atom on average, and a compound carries its elements' errors in proportion.", "The states at the Fermi level are averaged over about 0.1 eV.", "Our list of phases has no other structure of this formula, so none was compared."], "structure": {"cell": {"a": 3.999, "c": 19.553}, "sites": [["Y", "3a", 0, 0, 0], ["Sc", "3b", 0, 0, 0.5], ["As", "6c", 0, 0, 0.245]], "relaxed_in": "r²SCAN", "before_relaxation": {"source": "a calculated one from the Alexandria database", "space_group": "R-3m", "cell": {"a": 4.01, "c": 19.556}, "sites": [["Y", "3a", 0, 0, 0], ["Sc", "3b", 0, 0, 0.5], ["As", "6c", 0, 0, 0.2448]]}}, "values": {"formation_energy_eV_per_atom": -1.688, "energy_above_hull_meV_per_atom": 17, "cohesive_energy_eV_per_atom": 5.16, "band_gap_eV": 0.0, "states_at_fermi_level_per_eV_per_atom": 0.09, "unenhanced_sommerfeld_coefficient_mJ_per_K2_per_mol_of_atoms": 0.22, "density_g_per_cm3": 5.22, "volume_Å3_per_atom": 22.57, "magnetic_order": "none", "dimensions_of_bonding": 3, "is_polar": false, "nearest_neighbours_Å": {"Sc–As": 2.77, "Y–As": 2.88}, "neighbours": {"Y": "6 As at 2.88 Å [YAs₆ octahedron]", "Sc": "6 As at 2.77 Å [ScAs₆ octahedron]", "As": "3 Sc at 2.77 Å and 3 Y at 2.88 Å"}, "shortest_distances_of_other_pairs_Å": {"Y–Sc": 3.99, "Y–Y": 4.0, "Sc–Sc": 4.0}, "lowest_mixture_of_other_formulas": [{"formula": "ScAs", "space_group": "Fm-3m", "share_of_atoms": 0.5, "formation_energy_eV_per_atom": -1.593, "structure_is_from": "the Materials Project"}, {"formula": "YAs", "space_group": "Fm-3m", "share_of_atoms": 0.5, "formation_energy_eV_per_atom": -1.816, "structure_is_from": "the Materials Project"}], "energy_above_that_mixture_meV_per_atom": 17}, "notes_on_the_results": {"notes": ["Through its 6 As, Y shares edges with 6 Y and 6 Sc, and corners with 6 Sc. Through its 6 As, Sc shares edges with 6 Y and 6 Sc, and corners with 6 Y.", "The formation energy is relative to hcp Y (ferromagnetic in r²SCAN, unlike the real metal; the moments lower that metal by about 40 meV per Y atom), hcp Sc (ferromagnetic in r²SCAN, unlike the real metal; the moments lower that metal by about 40 meV per Sc atom) and black As (not its usual form).", "No lower state came from starting with parallel spins.", "Its electrons could fill whole bands, but these overlap the next by at least 0.88 eV."]}, "run_times": {"relaxation_and_ground_state": ["The learned potential PET-MAD, first guess at the structure, which DFT may not use (4 atoms): 17 s on 4 vCPUs (AMD EPYC).", "r²SCAN single point, 4 runs (4 atoms): from 5 s (108 k-points, spin-polarised) to 12 s (392 k-points, spin-polarised, light settings) on 4 vCPUs (AMD EPYC), summing to 34 s.", "r²SCAN relaxation (4 atoms, 500 k-points, 4 steps): 11 s on 4 vCPUs (Intel Xeon).", "r²SCAN relaxation (4 atoms, 2,704 k-points, 4 steps): 10 s on 16 vCPUs (AMD EPYC).", "r²SCAN single point with band energies (4 atoms, 500 k-points, bands at 266 k-points): 18 s on 4 vCPUs (AMD EPYC).", "Together these used 8.0 vCPU-minutes."]}}